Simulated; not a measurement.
{"formula": "K2(N3)Br", "space_group": "P4/mbm", "property": "effective masses", "method": {"name": "r²SCAN without spin–orbit coupling or phonons, as the bare bands' conductivity masses, averaged over each edge's carriers at 300 K", "program": "The DFT code and BoltzTraP2 26.3.1", "known_error": "In our tests against HSE06 with spin–orbit coupling, r²SCAN's mean masses were 8% off for the electrons of 12 semiconductors and 13% off for the holes of nine, which were mostly too light."}, "notes": ["A carrier's mass is the harmonic mean over directions.", "The distance to the next band is the least at one k-point, among the states within 0.1 eV of the edge.", "Values are capped at 50 mₑ. A heavier mass is only rough, and the interpolation's noise can make it far too light.", "The remaining notes are on the crystal's structure and ground state.", "r²SCAN makes azides too stable beside N₂. So an azide can seem stable though the real one would release energy by giving off N₂.", "The gap in r²SCAN is typically 20 to 30% too narrow, by our tests."], "structure": {"cell": {"a": 5.887, "c": 7.416}, "sites": [["K", "4e", 0, 0, 0.2521], ["N", "2c", 0, 0.5, 0.5], ["N", "4h", 0.1411, 0.6411, 0.5], ["Br", "2d", 0, 0.5, 0]], "relaxed_in": "r²SCAN", "starting_structure": "a calculated one, made by putting other elements into a structure from the Materials Project or the Crystallography Open Database and relaxing it with the learned potential PET-OMat"}, "values": {"electron_mass_mₑ": 0.77, "electron_masses_by_direction_mₑ": {"in the ab plane": 0.58, "along c": 2.3}, "electron_density_of_states_mass_mₑ": 0.89, "effective_density_of_conduction_states_at_300_K_per_cm3": 2.1e+19, "conduction_bottom_at": "Z", "distance_to_the_next_conduction_band_eV": 0.42, "hole_mass_mₑ": 2.1, "hole_masses_by_direction_mₑ": {"in the ab plane": 1.4, "along c": "over 50"}, "hole_density_of_states_mass_mₑ": 4.0, "effective_density_of_valence_states_at_300_K_per_cm3": 2e+20, "valence_top_at": "Z", "distance_to_the_next_valence_band_eV": 0.47}, "ground_state": {"method": "r²SCAN", "program": "dft", "energy_above_hull_meV_per_atom": 13, "magnetic_order": "none"}, "notes_on_the_results": {"notes": ["Holes, whose edge lies at Z: 1.40 mₑ in the ab plane and 29000 along c, with a harmonic mean of 2.10. Their density-of-states mass, with all bands and valleys, is 3.97 mₑ. At the edge's own wavevector, the next band lies 0.57 eV lower. Among the states within 0.1 eV of the edge, that vertical distance falls to about 0.47 eV."]}, "run_times": {"this_property": ["r²SCAN single point with band energies, 2 runs (12 atoms, 36 k-points): 10 s (bands at 30 k-points) and 10 s (bands at 1 k-point) on 4 vCPUs (Intel Xeon).", "r²SCAN single point with band energies, 4 runs (12 atoms, 36 k-points): from 6 s (bands at 97 k-points) to 17 s (bands at 320 k-points) on 16 vCPUs (Intel Xeon), summing to 43 s.", "BoltzTraP2, band interpolation and Boltzmann transport (12 atoms, 3 bands, 227 irreducible k-points): 2 s on 4 vCPUs (AMD EPYC).", "Together these used 13 vCPU-minutes."]}}